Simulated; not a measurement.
{"formula": "MgCo2O4", "space_group": "Fd-3m", "property": "lattice thermal conductivity", "of": {"temperature_K": 600}, "method": {"name": "the phonons' Boltzmann equation with three-phonon, four-phonon and isotope scattering, and wave-like tunnelling between branches, on forces from r²SCAN+U", "program": "The DFT code, phono3py 4.13 and FourPhonon 1.3, with our own scripts for the force constants", "known_error": "In our test of r²SCAN near 300 K on 44 crystals that are bonded in three dimensions, it lay typically 13% above single crystals' measured values and 50% above polycrystals', and one in ten was off by a factor of 2."}, "notes": ["The conductivity is a mean over directions, for the perfect lattice as it is at 0 K, whether or not that survives to this temperature.", "The force constants were fitted to the forces in 44 randomly displaced supercells, with Born charges found by perturbation theory with r²SCAN+U.", "The strongest bonds set the cubic forces' share, which says little of a loosely held atom.", "The carriers' medians are weighted by the heat that each mode carries, and that of the free path needn't be the product of the other two. These medians follow whichever modes still carry the heat, so more scattering can raise them.", "Branches are counted from the lowest at each wavevector.", "The phonons' mesh has 729 wavevectors, and a listed mode's share of the heat is that of all its equivalent wavevectors together. The modes nearest Γ also stand for the longer waves that the mesh misses, so their shares, and those of the lowest frequencies, depend on the mesh.", "Tunnelling between branches is in the conductivity, and is left out of the shares of the heat and of the medians.", "The crystal is taken as perfectly ordered, and any mixing of its elements on one kind of site, as in a solid solution, would usually lower the conductivity, and greatly if their masses differ widely.", "Wavevectors q are in the reciprocal axes of the conventional cell.", "The remaining notes are on the crystal's structure and ground state.", "In a compound of low-spin Fe, Co or Ni without moments, the gap in r²SCAN+U can be too wide as well as too narrow."], "structure": {"origin_choice": 2, "cell": {"a": 8.088}, "sites": [["Mg", "8a", 0.125, 0.125, 0.125], ["Co", "16d", 0.5, 0.5, 0.5], ["O", "32e", 0.2637, 0.2637, 0.2637]], "relaxed_in": "r²SCAN+U (U = 2.3 eV on Co)", "starting_structure": "a calculated one from the Materials Project"}, "values": {"conductivity_W_per_m_K": 27, "isotopically_pure_conductivity_W_per_m_K": 28, "conductivity_in_100_nm_grains_W_per_m_K": 15, "frequency_below_which_heat_is_carried_in_100_nm_grains_cm-1": {"50%": 142, "90%": 332}, "percent_of_heat_by_the_lowest_three_branches_in_100_nm_grains": 68, "lattice_thermal_diffusivity_mm2_per_s": 7.0, "isochoric_heat_capacity_MJ_per_m3_K": 3.93, "heat_carriers": {"median_free_path_nm": 63, "median_speed_km_per_s": 4.5, "median_lifetime_ps": 14, "percent_of_heat_capacity_that_carries_half_the_heat": 0.98}, "frequency_below_which_heat_is_carried_cm-1": {"50%": 106, "90%": 259}, "percent_of_heat_by_frequency_cm-1": {"0 to 50": 16, "50 to 100": 30, "100 to 150": 25, "150 to 200": 11, "200 to 250": 7, "250 to 300": 5, "300 to 350": 2, "over 350": 5}, "percent_of_heat_by_branch": {"1": 23, "2": 32, "3": 25, "4": 2, "5": 4, "6": 3, "7 to 42": 10}, "modes_that_carry_the_most_heat": [{"branch": 3, "at": "q = (1/9, 1/9, 1/9)", "equivalent_wavevectors": 8, "frequency_cm-1": 67, "speed_km_per_s": 8.3, "lifetime_ps": 47, "percent_of_heat": 7.6}, {"branch": 1, "at": "q = (2/9, 0, 0)", "equivalent_wavevectors": 6, "frequency_cm-1": 44, "speed_km_per_s": 4.8, "lifetime_ps": 110, "percent_of_heat": 4.1}, {"branch": 2, "at": "q = (2/9, 0, 0)", "equivalent_wavevectors": 6, "frequency_cm-1": 44, "speed_km_per_s": 4.8, "lifetime_ps": 110, "percent_of_heat": 4.1}, {"branch": 3, "at": "q = (1/3, 1/9, 1/9)", "equivalent_wavevectors": 24, "frequency_cm-1": 119, "speed_km_per_s": 7.5, "lifetime_ps": 14, "percent_of_heat": 3.8}, {"branch": 2, "at": "q = (1/9, 1/9, 1/9)", "equivalent_wavevectors": 8, "frequency_cm-1": 30, "speed_km_per_s": 3.8, "lifetime_ps": 99, "percent_of_heat": 3.4}, {"branch": 1, "at": "q = (1/9, 1/9, 1/9)", "equivalent_wavevectors": 8, "frequency_cm-1": 30, "speed_km_per_s": 3.8, "lifetime_ps": 99, "percent_of_heat": 3.4}, {"branch": 2, "at": "q = (1/3, 1/9, 1/9)", "equivalent_wavevectors": 24, "frequency_cm-1": 69, "speed_km_per_s": 4.5, "lifetime_ps": 29, "percent_of_heat": 2.9}, {"branch": 3, "at": "q = (2/9, 0, 0)", "equivalent_wavevectors": 6, "frequency_cm-1": 68, "speed_km_per_s": 7.4, "lifetime_ps": 30, "percent_of_heat": 2.7}], "heat_capacity_weighted_anharmonic_linewidth_percent_of_frequency": 0.94, "cubic_forces_at_classical_thermal_displacements_percent_of_harmonic": 18, "four_phonon_percent_of_heat_carrying_phonons_scattering": 5, "tunnelling_percent_of_conductivity": 3}, "ground_state": {"method": "r²SCAN+U", "program": "dft", "energy_above_hull_meV_per_atom": 0, "magnetic_order": "none"}, "notes_on_the_results": {"notes": ["The conductivity would be 5% higher without four-phonon scattering, and 1% lower in the relaxation-time approximation.", "Our own correction for the longest sound waves, which phono3py's mesh samples poorly, gives 12% of the conductivity.", "The grains' walls are taken to scatter every phonon. The conductivity in grains includes 0.72 W/(m K) of tunnelling, which was calculated again with the walls' scattering added to the modes' widths.", "Tunnelling isn't calculated again for the mean values without four-phonon scattering and with one isotope of each element, but is held at 0.89 W/(m K).", "By the fitted force constants, the lowest optical mode at Γ is 242 cm⁻¹, with 74% of its kinetic energy on Co and 26% on O; and the lowest mode of the waves that double the cell, at L, is 118 cm⁻¹, moving the atoms mostly across the wavevector, with 60% of its kinetic energy on Co and 33% on O. A mode can be low because its atoms are heavy, so these shares needn't show which atom is held most loosely.", "A separate calculation of its harmonic spectrum, by frozen waves, found no imaginary mode at its own wavevectors."]}, "run_times": {"this_property": ["Drawing of randomly displaced supercells: 1 s on 4 vCPUs (Intel Xeon).", "r²SCAN+U single point, 16 runs: from 20 s (42 atoms, 9 k-points) to 38 s (56 atoms, 9 k-points) on 4 vCPUs (AMD EPYC), summing to 7.5 min.", "r²SCAN+U single point, 32 runs: from 11 s (42 atoms, 18 k-points) to 21 s (70 atoms, 12 k-points) on 16 vCPUs (AMD EPYC), summing to 8.3 min.", "r²SCAN+U DFPT permittivity and Born charges with their ground state (14 atoms, 5×5×5 k-mesh, 6×6×6 k-mesh for the field's response in a reduced basis): 75 s on 16 vCPUs (AMD EPYC).", "phono3py and FourPhonon, phonon Boltzmann transport with three-phonon scattering and randomly sampled four-phonon processes, after a fit of force constants to given forces (14 atoms, 729 three-phonon q-points): 90 s on 16 vCPUs (AMD EPYC).", "Together these used 3.5 vCPU-hours."]}}